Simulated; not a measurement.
{"material": "amorphous TiO₂", "defect": "Zn in place of Ti", "method": "These results are calculated by density functional theory, in the hybrid HSE06 unless a key names another functional. The film is modelled by 6 periodic cells, with no surface, which were chosen from 8 for a low energy and a wide gap. First the learned potential PET-MAD-S 1.6 quenched them from the melt at about 50 K/ps, with springs to keep hot anions from pairing. r²SCAN then aged each by keeping whichever of over 100 local disturbances lowered it, and r²SCAN+rVV10 relaxed it to zero stress. Plain r²SCAN then relaxed its atoms once more. Each site is a random Ti atom of a cell. The film only relaxes about the defect, and isn't melted or annealed with it, so an impurity that was there during growth may be bonded otherwise. Our plane-wave PAW DFT code relaxed each charge at fixed volume and spin, first in r²SCAN (500 eV) from distorted starts and from the neighbouring charges' structures, and then in HSE06 (450 eV) from the best of those, at Γ. Spin–orbit coupling and zero-point motion are left out. Charged cells have Kumagai and Oba's correction, and vertical levels that of Gake et al., both in our own code, with the film's dielectric constants from perturbation theory in r²SCAN, at Γ in one to three of its cells.", "known_error": "In our tests, mostly on vacancies, H and main-group guests in oxides and nitrides, a site's thermodynamic level in HSE06 moved by 0.05 eV in VASP at the same structures (root mean square), by 0.2 in a cell four times as large, and by 0.2 with 60% more starts, which moved a mean of six sites by 0.1. Most hardly moved, and a few by 1 eV or more. Those starts moved HSE06's vertical levels by 0.4 eV, and formation energies in both HSE06 and r²SCAN by 0.2, apart from two sites in Si₃N₄. Where we compared them, HSE06's gaps of such cells lay from about 1.5 eV under measured ones (SiO₂ and AlN) to about 1 over (Nb₂O₅), so whether a level near an edge is in a real film's gap isn't settled.", "check_against_measurements": "In HSE06, eleven vertical levels in amorphous oxides were 0.9 eV from measured absorption, photoemission and detrapping energies (root mean square), which misses our bar of 0.6, though an absorption also has the attraction that these leave out. The error in a change was 1.2 eV, against 2.1 for predicting none. HSE06's thermodynamic levels in two silicate glasses failed against redox potentials in melts: under 80% of pairs were in order, and changes were worse than predicting none. A melt compensates each charge and these cells don't, and the errors follow the defect's charge, by about 1 eV for each unit.", "definitions": "A level is the Fermi level at which two relaxed charges are equal in energy, whatever barrier lies between them. A vertical level keeps the atoms of its first charge, and has no attraction between electron and hole. Each method's edges are its own highest filled and lowest empty levels of the same cell with nothing added. They can be tail states, and they and the film's own traps can lie on the miscoordinated atoms that a fast quench leaves. U is the level at which a charge gains an electron less that at which it loses one. It is given only at sites where every carrier is on or beside the defect, and the spin on the Zn changes in both steps with no bond between anions made or broken, so its mean needn't be the difference of the mean levels. A carrier counts as spread if under about half of it lies in a sphere of 15 atoms' volume. So small a cell can't hold a shallow, hydrogen-like state. A state with no unpaired electron is spin-restricted. Each method has its own state of each charge, which is the lowest that it found, except that one with a spread carrier has to be 0.7 eV lower to count, and one with a carrier trapped elsewhere 0.5 eV. Charges that weren't tried can be lower, as the film itself can trap further carriers. A bond is any contact within 0.45 Å of the covalent radii's sum that no third atom bridges at over 80°. Formation energies have the Fermi level at the method's own valence edge, and exchange atoms with hcp Zn and ω-Ti. They leave out what the glass itself gained, where undoing the defect shows a gain. If the Zn held all the change, its formal valence would be the charge plus 4. An atom's spin or share is that in its Voronoi cell.", "charges_tried": ["0", "−1", "−2"], "site": "1 of 6", "place_angstrom": [7.0, 3.58, 0.18], "bonds_of_the_Ti_that_was_there_in_r2scan": "O at 1.80, O at 1.87, O at 1.92, O at 1.97, O at 2.02, O at 2.12 Å", "the_host_cells_atoms_by_number_of_bonds_in_r2scan": {"O": {"2": 14, "3": 55, "4": 3}, "Ti": {"4": 1, "5": 11, "6": 22, "7": 2}}, "structure_before_relaxing_made_from_the_r2scan_host": {"lattice_angstrom": [[10.664, 0.099, 0.021], [0.099, 10.546, 0.112], [0.021, 0.118, 11.075]], "positions_angstrom": {"O1": [8.8, 3.4, 10.56], "O2": [9.72, 7.33, 10.16], "O3": [4.75, 6.49, 8.78], "O4": [3.1, 1.81, 10.62], "O5": [5.94, 9.86, 2.09], "O6": [5.13, 2.06, 8.07], "O7": [6.82, 10.5, 8.27], "O8": [3.29, 4.92, 2.75], "O9": [7.16, 10.32, 5.16], "O10": [10.29, 5.09, 1.02], "O11": [1.79, 2.48, 8.04], "O12": [2.86, 7.14, 7.31], "O13": [4.77, 0.85, 5.67], "O14": [10.26, 10.37, 5.11], "O15": [7.7, 7.9, 4.35], "O16": [4.46, 7.49, 2.28], "O17": [3.17, 9.18, 0.49], "O18": [6.52, 1.99, 11.0], "O19": [8.03, 10.03, 11.21], "O20": [10.56, 7.24, 7.83], "O21": [1.97, 7.42, 9.89], "O22": [2.68, 9.36, 2.98], "O23": [3.44, 0.05, 8.22], "O24": [3.84, 6.53, 4.94], "O25": [1.55, 10.35, 9.68], "O26": [4.18, 1.03, 3.21], "O27": [5.15, 9.0, 4.48], "O28": [8.65, 10.0, 3.05], "O29": [1.54, 6.83, 1.8], "O30": [9.84, 3.79, 7.91], "O31": [1.67, 1.27, 3.7], "O32": [7.6, 3.96, 4.65], "O33": [9.68, 2.14, 3.57], "O34": [9.09, 7.87, 1.73], "O35": [2.23, 4.7, 11.14], "O36": [9.08, 6.11, 3.54], "O37": [8.79, 5.57, 6.03], "O38": [9.51, 9.46, 8.94], "O39": [1.17, 9.17, 7.6], "O40": [0.3, 9.16, 2.86], "O41": [4.83, 3.27, 4.34], "O42": [8.1, 3.45, 1.87], "O43": [4.47, 4.78, 6.66], "O44": [0.3, 9.07, 0.34], "O45": [8.47, 1.62, 6.17], "O46": [6.2, 7.94, 11.08], "O47": [2.41, 3.32, 5.16], "O48": [3.74, 4.14, 9.2], "O49": [6.92, 1.63, 3.42], "O50": [5.19, 10.28, 10.47], "O51": [0.47, 2.68, 10.43], "O52": [5.61, 3.86, 1.54], "O53": [7.49, 5.64, 0.33], "O54": [6.21, 4.44, 9.73], "O55": [10.56, 7.53, 4.98], "O56": [2.18, 8.62, 5.2], "O57": [6.32, 6.72, 5.97], "O58": [9.71, 1.13, 1.04], "O59": [5.24, 8.75, 7.02], "O60": [1.5, 4.92, 8.7], "O61": [6.12, 5.5, 3.34], "O62": [4.41, 6.05, 11.19], "O63": [0.78, 4.79, 3.56], "O64": [0.85, 3.05, 1.94], "O65": [8.29, 8.88, 6.92], "O66": [8.31, 1.38, 9.09], "O67": [10.45, 3.67, 5.52], "O68": [1.2, 5.61, 6.14], "O69": [10.38, 1.09, 7.86], "O70": [7.39, 6.85, 8.74], "O71": [2.15, 0.57, 5.9], "O72": [7.06, 3.81, 7.34], "Ti73": [9.82, 2.92, 1.1], "Ti74": [3.1, 5.91, 9.79], "Ti75": [6.64, 3.42, 3.13], "Ti76": [5.33, 3.8, 8.12], "Ti77": [3.32, 10.65, 10.24], "Ti78": [4.73, 5.55, 1.94], "Ti79": [8.93, 7.76, 8.34], "Ti80": [7.44, 5.97, 4.61], "Ti81": [0.98, 4.05, 7.27], "Ti82": [3.41, 1.68, 4.71], "Ti83": [3.72, 8.1, 3.95], "Ti84": [9.38, 8.11, 3.58], "Ti85": [5.81, 10.7, 3.7], "Ti86": [1.64, 8.59, 1.57], "Ti87": [0.62, 2.85, 3.87], "Ti88": [0.65, 8.61, 9.5], "Ti89": [4.6, 6.89, 6.95], "Ti90": [1.29, 10.05, 4.34], "Ti91": [9.83, 2.5, 9.2], "Ti92": [6.24, 6.41, 10.04], "Ti93": [1.54, 0.41, 7.6], "Ti94": [1.39, 4.95, 1.73], "Ti95": [1.28, 7.54, 6.52], "Ti96": [9.12, 6.42, 0.58], "Ti97": [3.77, 4.58, 4.9], "Ti98": [5.05, 0.29, 7.38], "Ti99": [10.35, 5.62, 4.93], "Ti100": [9.4, 9.91, 1.3], "Ti101": [5.06, 8.83, 0.93], "Ti102": [8.68, 0.77, 4.37], "Ti103": [2.23, 3.2, 9.84], "Ti104": [8.46, 3.6, 6.33], "Ti105": [6.75, 8.65, 5.86], "Ti106": [6.84, 0.49, 10.09], "Ti107": [8.76, 10.77, 7.73], "Zn108": [7.0, 3.58, 0.18]}}, "gap_in_hse06_ev": 4.27, "gap_in_r2scan_ev": 3.01, "levels": [{"charges": "0/−1", "above_valence_edge_in_hse06_ev": 2.3, "below_conduction_edge_in_hse06_ev": 1.97, "above_valence_edge_in_r2scan_ev": 1.37, "notes_on_hse06": ["Here the spin changes on the atoms beside the Zn, and hardly on the Zn itself."]}, {"charges": "−1/−2", "above_valence_edge_in_hse06_ev": 1.21, "below_conduction_edge_in_hse06_ev": 3.05, "above_valence_edge_in_r2scan_ev": 0.65, "notes_on_hse06": ["Here the spin changes on the atoms beside the Zn, and hardly on the Zn itself."]}, {"charges": "0/−2", "above_valence_edge_in_hse06_ev": 1.76, "below_conduction_edge_in_hse06_ev": 2.51, "above_valence_edge_in_r2scan_ev": 1.01}], "vertical_levels": [{"from_charge": "−1", "to_charge": "−2", "above_valence_edge_in_hse06_ev": 2.82, "below_conduction_edge_in_hse06_ev": 1.45}], "states_in_hse06": [{"charge": "0", "unpaired_electrons": 0, "carriers": "on or beside the defect", "lowest_of_the_charges_tried_at_fermi_levels": "below 1.76 eV", "formation_energy_in_r2scan_ev": 8.28, "bonds_of_the_added_Zn": "O at 1.89, O at 2.05, O at 2.07, O at 2.10, O at 2.14, O at 2.19 Å", "new_bonds_between_anions": ["O48–O54 at 1.43 Å"], "other_minima": [{"uncorrected_energy_over_this_in_hse06_ev": 0.09, "unpaired_electrons": 0}, {"uncorrected_energy_over_this_in_hse06_ev": 0.98, "unpaired_electrons": 2, "carriers": "some trapped elsewhere in the film"}], "unpaired_electrons_tried_in_either_method": [0, 2], "starts": {"HSE06": 3, "r²SCAN": 16}, "largest_force_ev_per_angstrom": 0.013, "relaxed_positions_of_atoms_that_moved_over_0.15_angstrom": {"O3": [4.65, 6.68, 8.83], "O6": [4.96, 2.13, 7.65], "O7": [6.75, 10.66, 8.22], "O13": [4.76, 0.73, 5.53], "O18": [6.42, 1.94, 10.83], "O30": [10.05, 3.79, 7.88], "O41": [4.7, 3.31, 4.46], "O47": [2.38, 3.37, 5.43], "O48": [4.33, 4.22, 9.38], "O53": [7.43, 5.59, 0.15], "O54": [5.72, 4.44, 9.64], "O60": [2.05, 4.76, 8.64], "O72": [7.25, 3.76, 7.49], "Ti76": [5.42, 3.78, 7.81], "Ti81": [1.14, 3.9, 7.08], "Ti92": [6.15, 6.55, 10.1]}}, {"charge": "−1", "unpaired_electrons": 1, "carriers": "on or beside the defect", "formation_energy_in_r2scan_ev": 9.65, "correction_included_in_hse06_ev": 0.16, "bonds_of_the_added_Zn": "O at 1.91, O at 2.02, O at 2.03, O at 2.13, O at 2.14, O at 2.21 Å", "atoms_with_most_spin": [{"atom": "O54", "spin": 0.81, "from_the_added_atom_angstrom": 2.0, "bonds": "Ti at 1.95, Zn at 2.02, Ti at 2.12 Å"}, {"atom": "O48", "spin": 0.13, "from_the_added_atom_angstrom": 3.8, "bonds": "Ti at 1.90, Ti at 1.94, Ti at 2.07 Å"}], "other_minima": [{"uncorrected_energy_over_this_in_hse06_ev": 0.24, "unpaired_electrons": 1}], "unpaired_electrons_tried_in_either_method": [1], "starts": {"HSE06": 3, "r²SCAN": 11}, "largest_force_ev_per_angstrom": 0.047, "relaxed_positions_of_atoms_that_moved_over_0.15_angstrom": {"O1": [8.89, 3.42, 10.44], "O3": [4.75, 6.63, 8.72], "O6": [4.9, 2.13, 7.8], "O7": [6.72, 10.65, 8.24], "O12": [2.78, 6.98, 7.43], "O20": [10.4, 7.17, 7.59], "O41": [4.56, 3.31, 4.51], "O42": [8.3, 3.49, 1.9], "O47": [2.23, 3.28, 5.31], "O52": [5.59, 3.72, 1.71], "O54": [6.09, 4.49, 9.56], "O60": [1.54, 4.89, 8.55], "O61": [6.25, 5.51, 3.27], "O62": [4.74, 5.92, 11.31], "Ti73": [9.89, 2.96, 0.95], "Ti74": [2.86, 6.1, 9.09], "Ti75": [6.88, 3.41, 2.98], "Ti76": [5.23, 3.83, 7.95], "Ti78": [4.81, 5.42, 1.96], "Ti81": [1.0, 3.85, 7.04], "Ti88": [0.62, 8.73, 9.59], "Ti92": [6.19, 6.52, 10.14], "Ti97": [3.51, 4.63, 4.9]}}, {"charge": "−2", "unpaired_electrons": 0, "lowest_of_the_charges_tried_at_fermi_levels": "above 1.76 eV", "formation_energy_in_r2scan_ev": 10.3, "correction_included_in_hse06_ev": 0.29, "bonds_of_the_added_Zn": "O at 1.91, O at 1.95, O at 2.02, O at 2.09, O at 2.21, O at 2.26 Å", "other_minima": [{"uncorrected_energy_over_this_in_hse06_ev": 0.06, "unpaired_electrons": 0}], "unpaired_electrons_tried_in_either_method": [0, 2], "starts": {"HSE06": 2, "r²SCAN": 9}, "largest_force_ev_per_angstrom": 0.014, "relaxed_positions_of_atoms_that_moved_over_0.15_angstrom": {"O3": [4.71, 6.62, 8.84], "O30": [9.82, 3.69, 7.8], "O41": [4.62, 3.31, 4.51], "O42": [8.28, 3.5, 1.92], "O47": [2.29, 3.31, 5.36], "O54": [6.18, 4.57, 9.59], "O60": [1.38, 4.77, 8.6], "Ti74": [3.16, 5.89, 9.94], "Ti75": [6.84, 3.45, 2.97], "Ti81": [0.99, 3.93, 7.14], "Ti97": [3.61, 4.62, 5.04]}}]}